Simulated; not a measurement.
{"formula": "Tl2HgReCl8", "space_group": "P-1", "property": "band gap", "method": {"name": "HSE06, without phonons or spin–orbit coupling", "program": "dft", "known_error": "In our one test on a magnet of a 4d or 5d metal HSE06's gap was about 2 eV wider than the measured one, and in 44 magnetic insulators of 3d metals it missed by 0.7 eV on average."}, "notes": ["Whether the gap is direct is judged in the zone of the magnetic cell, which is twice as large as the crystal's primitive cell and folds its bands.", "Excitations within a partly filled d shell can absorb light far below this gap.", "Spin–orbit coupling, which is left out, may change this gap.", "The remaining notes are on the crystal's structure and ground state.", "The magnetic orders were compared without spin–orbit coupling, which is strong on Re, and can change which is lowest.", "r²SCAN+rVV10 can choose the wrong magnetic order, or give one to a crystal that really has none."], "values": {"band_gap_eV": 2.78, "gap_type": "indirect", "least_direct_gap_eV": 2.85, "band_gap_with_spin_orbit_eV": null}, "structure": {"cell": {"a": 6.607, "b": 6.848, "c": 8.934, "alpha": 74.37, "beta": 71.22, "gamma": 64.26}, "sites": [["Tl", "2i", 0.3782, 0.3944, 0.3137], ["Hg", "1a", 0, 0, 0], ["Re", "1b", 0, 0, 0.5], ["Cl", "2i", 0.148, 0.6285, 0.6147], ["Cl", "2i", 0.1849, 0.6284, 0.9999], ["Cl", "2i", 0.2089, 0.0831, 0.6279], ["Cl", "2i", 0.3105, 0.9326, 0.2697]], "relaxed_in": "r²SCAN+rVV10", "starting_structure": "a calculated one from the Alexandria database"}, "ground_state": {"method": "r²SCAN+rVV10", "program": "dft", "energy_above_hull_meV_per_atom": 41, "band_gap_eV": 1.8, "band_gap_with_spin_orbit_eV": 1.62, "magnetic_order": "antiferromagnetic"}, "notes_on_the_results": {"notes": ["HSE06 with spin–orbit coupling isn't set up here for magnets. The change that the coupling makes in r²SCAN+rVV10 would leave a gap of 2.60 eV, but what it does to this partly filled shell there needn't hold in HSE06."]}, "run_times": {"this_property": ["HSE06 single point with band energies (24 atoms, 18 k-points, bands at 6 k-points, spin-polarised): 86 s on 32 vCPUs (AMD EPYC)."]}}